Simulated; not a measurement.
{"formula": "ZnInGaTe4", "space_group": "I-4", "property": "effective masses", "method": {"name": "r²SCAN+rVV10 without spin–orbit coupling or phonons, as the bare bands' conductivity masses, averaged over each edge's carriers at 300 K", "program": "The DFT code and BoltzTraP2 26.3.1", "known_error": "In our tests against HSE06 with spin–orbit coupling, r²SCAN's mean masses were 8% off for the electrons of 12 semiconductors and 13% off for the holes of nine, which were mostly too light."}, "notes": ["A carrier's mass is the harmonic mean over directions.", "The distance to the next band is the least at one k-point, among the states within 0.1 eV of the edge.", "Spin–orbit coupling on its heavy atoms can change the masses markedly.", "Spin–orbit coupling splits a degenerate valence top, and can make the holes' density-of-states mass lighter.", "Coordinates of k are in the reciprocal axes of the conventional cell.", "The remaining notes are on the crystal's structure and ground state.", "The gap in r²SCAN+rVV10 is typically 20 to 30% too narrow, by our tests.", "With spin–orbit coupling a gap in r²SCAN+rVV10 is usually too narrow, so it needn't be nearer the real one than the gap without."], "caution": "Some of these results are doubtful; see the notes after them.", "structure": {"cell": {"a": 6.135, "c": 11.895}, "sites": [["Zn", "2a", 0, 0, 0], ["In", "2b", 0, 0, 0.5], ["Ga", "2c", 0, 0.5, 0.25], ["Te", "8g", 0.227, 0.2507, 0.8619]], "relaxed_in": "r²SCAN+rVV10", "starting_structure": "a calculated one from the Open Quantum Materials Database"}, "values": {"electron_mass_mₑ": 0.32, "electron_masses_by_direction_mₑ": {"in the ab plane": 0.3, "along c": 0.36}, "electron_density_of_states_mass_mₑ": 0.45, "effective_density_of_conduction_states_at_300_K_per_cm3": 7.6e+18, "conduction_bottom_at": "zone-boundary point k = (0, 0, 1)", "distance_to_the_next_conduction_band_eV": 0.16, "hole_mass_mₑ": 0.55, "hole_masses_by_direction_mₑ": {"in the ab plane": 0.53, "along c": 0.58}, "hole_density_of_states_mass_mₑ": 1.2, "effective_density_of_valence_states_at_300_K_per_cm3": 3.2e+19, "valence_top_at": "Γ", "distance_to_the_next_valence_band_eV": 0.0}, "ground_state": {"method": "r²SCAN+rVV10", "program": "dft", "energy_above_hull_meV_per_atom": 4, "magnetic_order": "none"}, "notes_on_the_results": {"notes": ["Two bands meet at the valence top, to within 5 meV.", "HSE06 puts the conduction bottom at Γ, so the electrons' masses may differ from these."]}, "run_times": {"this_property": ["r²SCAN+rVV10 single point with band energies (7 atoms, 4×4×4 k-mesh, bands at 39 k-points): 18 s on 4 vCPUs (AMD EPYC).", "r²SCAN+rVV10 single point with band energies, 5 runs (7 atoms, 4×4×4 k-mesh): from 16 s (bands at 320 k-points) to 24 s (bands at 258 k-points) on 16 vCPUs (AMD EPYC), summing to 91 s.", "BoltzTraP2, band interpolation and Boltzmann transport (7 atoms, 5 bands, 783 irreducible k-points): 27 s on 4 vCPUs (AMD EPYC).", "Together these used 27 vCPU-minutes."]}}